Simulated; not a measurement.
{"formula": "SrRh2P2", "space_group": "I4/mmm", "property": "core-level binding energy in X-ray photoemission", "of": {"line": "Sr 3d5/2"}, "method": {"name": "HSE06 without the valence electrons' spin–orbit coupling, with a core electron lifted to the Fermi level on one atom in a supercell of 45 atoms, and the valence electrons relaxed (ΔSCF)", "program": "dft", "known_error": "In our tests without moments, this calculation in HSE06 put 15 measured lines of elements past Ti too low by 0.4 to 2.8 eV, so only differences between one element's crystals should be set against measurements."}, "notes": ["The energies are the calculation's own, with no measured line to set their scale. In the supercell, the DFT code's search for a lower state of the electrons was off. Satellites, vibrations and surfaces are left out.", "The remaining notes are on the crystal's structure and ground state.", "A real form can lie above another if it is made at high pressure or temperature. DFT can also misrank two forms, as r²SCAN puts rutile above anatase, and hcp Co above bcc."], "structure": {"cell": {"a": 3.927, "c": 11.966}, "sites": [["Sr", "2a", 0, 0, 0], ["Rh", "4d", 0, 0.5, 0.25], ["P", "4e", 0, 0, 0.3574]], "relaxed_in": "r²SCAN", "starting_structure": "a calculated one from the Materials Project"}, "values": {"binding_energy_from_the_fermi_level_eV": 132.5, "counted_from": "the Fermi level"}, "ground_state": {"method": "r²SCAN", "program": "dft", "energy_above_hull_meV_per_atom": 50, "magnetic_order": "none"}, "notes_on_the_results": {"notes": ["The same calculation in plain r²SCAN gives 133.94 eV. Part of that difference is the core's own, and alike in all of the element's crystals.", "The remaining notes are on the crystal's structure and ground state.", "The crystal lies 50 meV per atom above another structure of this formula, one built by analogy with a form of SrIr₂P₂, in space group P3_221."]}, "run_times": {"this_property": ["HSE06 single point (5 atoms, 243 k-points): 8 s on 16 vCPUs (AMD EPYC).", "HSE06 ΔSCF core-level binding energy from a ground state and a spin-polarised core-hole run (45 atoms, 3×3×3 k-mesh): 9.5 min on 32 vCPUs (AMD EPYC).", "r²SCAN single point (5 atoms, 243 k-points): 7 s on 4 vCPUs (Intel Xeon).", "r²SCAN ΔSCF core-level binding energy from a ground state and a spin-polarised core-hole run (45 atoms, 3×3×3 k-mesh): 1.9 min on 16 vCPUs (Intel Xeon).", "Together these used 5.6 vCPU-hours."]}}